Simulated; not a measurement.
{"formula": "Zn2V4O9", "space_group": "P-1", "property": "band gap", "method": {"name": "HSE06, without phonons or spin–orbit coupling", "program": "dft", "known_error": "In our tests on seven magnetic oxides of Ti or V, HSE06's gap was 0.9 to 2.2 eV wider than the measured one."}, "notes": ["Those differ slightly, which adds to the error of any difference between the runs, and can by itself fail a check.", "The least direct gap is taken within one spin.", "HSE06 can hold up moments and open a false gap in a compound that is really a metal, as many with one d electron or a mixed valence are.", "Coordinates of k are in the reciprocal axes of the conventional cell.", "The remaining notes are on the crystal's structure and ground state.", "r²SCAN+U can choose the wrong magnetic order, or give one to a crystal that really has none."], "structure": {"cell": {"a": 5.008, "b": 5.031, "c": 13.811, "alpha": 89, "beta": 89.41, "gamma": 60.24}, "sites": [["Zn", "2i", 0.0138, 0.0059, 0.3571], ["Zn", "2i", 0.0156, 0.9916, 0.143], ["V", "2i", 0.3276, 0.3235, 0.685], ["V", "2i", 0.3319, 0.32, 0.9821], ["V", "2i", 0.3489, 0.3334, 0.1879], ["V", "2i", 0.3452, 0.3211, 0.4819], ["O", "2i", 0.0068, 0.6679, 0.2477], ["O", "2i", 0.0305, 0.6179, 0.5801], ["O", "2i", 0.0349, 0.3455, 0.0813], ["O", "2i", 0.3124, 0.01, 0.2498], ["O", "2i", 0.345, 0.0109, 0.5841], ["O", "2i", 0.3481, 0.6199, 0.0789], ["O", "2i", 0.3477, 0.6627, 0.7526], ["O", "2i", 0.3682, 0.9845, 0.9153], ["O", "2i", 0.3829, 0.6559, 0.4194]], "relaxed_in": "r²SCAN+U (U = 1 eV on V)", "starting_structure": "a calculated one from the Alexandria database"}, "values": {"band_gap_eV": 0.68, "gap_type": "indirect, but nearly direct", "valence_top_at": "zone-boundary point k = (0.5, 0, 0)", "conduction_bottom_at": "Γ", "least_direct_gap_eV": 0.7, "least_direct_gap_at": "Γ", "sizes_of_the_largest_moments_within_atomic_spheres_μB": {"V": 1.45}}, "ground_state": {"method": "r²SCAN+U", "program": "dft", "energy_above_hull_meV_per_atom": 58, "band_gap_eV": 0.16, "magnetic_order": "ferromagnetic"}, "notes_on_the_results": {"notes": ["Both edges belong to the majority spin."]}, "run_times": {"this_property": ["HSE06 single point with band energies, 2 runs (30 atoms, 24 k-points, spin-polarised): 2.1 min (bands at 6 k-points) and 3.4 min (bands at 7 k-points) on 16 vCPUs.", "PBEsol+U single point, 2 runs (30 atoms, 9 k-points, spin-polarised): 17 to 28 s each on 4 vCPUs.", "PBEsol+U search for the lowest filling of the orbitals (30 atoms, 9 k-points, spin-polarised, light settings): 3.8 min on 4 vCPUs (AMD EPYC).", "HSE06 single point with band energies (30 atoms, 24 k-points, bands at 6 k-points, spin-polarised): 17 min on 16 vCPUs (AMD EPYC).", "Together these used 6.3 vCPU-hours."]}}